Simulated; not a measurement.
{"formula": "TlCoIrCl6", "space_group": "C2", "property": "magnetic ground state among collinear orders", "method": {"name": "r²SCAN+U+rVV10 (U = 2.3 eV on Co)", "program": "dft", "known_error": "On oxides and halides with a U in our tests, it told rightly whether a magnet has a net moment or is an antiferromagnet in 158 of 184, missed measured ordered moments by 0.3 μB on average, and gave an order to 10 of 11 that really have none. Its competing phases and elements may have used any of our builds. Put on one zero, their energies agreed within 0.13 meV per atom in nine of ten, but about one magnetic run in fifty ended in another state."}, "notes": ["The moments are spins alone, and a site's is that within a sphere whose radius is about 0.4 of its atom's shortest bond.", "A label such as Cl3 counts that element's sites, in the structure's order.", "The values with spin–orbit coupling rest on a further run, with no atom moved and the spins started along c. All the others leave it out.", "The crystal's structure is within 0.1 Å of space group P312.", "In our tests on five chlorides and bromides, the gap in r²SCAN with a U was up to 1.5 eV too narrow.", "With spin–orbit coupling a gap in r²SCAN+U+rVV10 is usually too narrow, so it needn't be nearer the real one than the gap without.", "With a U, an order of the d orbitals can distort a crystal far more than it really does."], "caution": "Some of these results are doubtful; see the notes after them.", "values": {"magnetic_order": "antiferromagnetic", "kind_of_order_is_decided_in_this_method": false, "net_moment_μB_per_formula_unit": 0.0, "site_moments_μB": {"Co": [2.67, -2.67], "Cl3": [0.03, -0.03], "Cl2": [0.03, -0.03], "Cl1": [0.03, -0.03]}, "with_spin_orbit": {"sizes_of_spin_moments_μB": {"Co": 2.67}}, "without_it_on_the_same_k_points": {"sizes_of_spin_moments_μB": {"Co": 2.67}}, "list_of_orders": [{"order": "the ground state's order (spins opposed in all of the Co–Co pairs at 6.17 Å, half at 6.20 Å and all at 7.10 Å)", "energy_meV_per_magnetic_atom": -0.4}, {"order": "spins opposed in none of the Co–Co pairs at 6.17 Å, all at 6.20 Å and all at 7.10 Å", "energy_meV_per_magnetic_atom": -0.3}, {"order": "spins opposed in none of the Co–Co pairs at 6.17 Å, none at 6.20 Å and all at 7.10 Å", "energy_meV_per_magnetic_atom": -0.3}, {"order": "spins opposed in all of the Co–Co pairs at 6.17 Å, half at 6.20 Å and none at 7.10 Å", "energy_meV_per_magnetic_atom": -0.3}, {"order": "parallel spins", "energy_meV_per_magnetic_atom": 0}]}, "structure": {"cell": {"a": 6.168, "b": 10.753, "c": 7.103, "beta": 90.06}, "sites": [["Tl", "2a", 0, 0, 0], ["Co", "2b", 0, 0.6669, 0.5], ["Ir", "2b", 0, 0.3337, 0.5], ["Cl", "4c", 0.1347, 0.4944, 0.6912], ["Cl", "4c", 0.1708, 0.1837, 0.6904], ["Cl", "4c", 0.1879, 0.8227, 0.689]], "relaxed_in": "r²SCAN+U+rVV10 (U = 2.3 eV on Co)", "starting_structure": "a calculated one from the Alexandria database"}, "ground_state": {"method": "r²SCAN+U+rVV10", "program": "dft", "energy_above_hull_meV_per_atom": 38}, "notes_on_the_results": {"notes": ["By their coarse meshes of k-points, the list's energies can be several meV off.", "The lowest orders that were compared lie within 1 meV per magnetic atom of each other, so in this method the crystal would order only below about 10 K, if at all, unless other pairs of spins couple more strongly.", "The crystal's relaxation began in space group P312 with 9 atoms in the primitive cell, and didn't keep that symmetry.", "The magnetic order is undecided, since the lowest states are too close to rank with confidence. One of them has a net moment of 3.0 μB per formula unit, and the values are for another. Spins are opposed in all of the Co–Co pairs at 6.17 Å and in half at 6.20 Å. The spins form alternating (1 1 −1) layers, 4.3 Å apart. With its spins parallel, the net moment is 3.00 μB per formula unit, which counts the spin outside the spheres too.", "This is the lowest state found from seven collinear starts. The list's distances and energies, per Co, are from rougher runs with fewer k-points, on the structure relaxed from parallel spins. With the full k-points, and relaxed only where that promised a gain, this state lies 0.4 meV per Co below parallel spins. Relaxing this order promised next to no gain, so its structure is the one to which the parallel start relaxed. The list leaves out further states, from −0.2 up.", "The electrons with a U may settle in several states, and this is the lowest that a search found in this cell. The orbitals with a U have less symmetry than the starting structure, and the atoms were free to follow. A run that starts from free atoms' orbitals, with high parallel spins, ends instead in a metal. That lies 94 meV per atom above the lowest state that a search of the orbitals finds, with both on a starting guess that a learned potential had relaxed and DFT hadn't."]}}